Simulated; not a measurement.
{"formula": "Tl6PbBr8", "space_group": "R-3", "property": "effective masses", "method": {"name": "r²SCAN+rVV10 without spin–orbit coupling or phonons, as the bare bands' conductivity masses, averaged over each edge's carriers at 300 K", "program": "The DFT code and BoltzTraP2 26.3.1", "known_error": "Without spin–orbit coupling, masses in compounds of Tl, Pb, Bi, Po or At can be far off, and in our tests on two lead chalcogenides were about four times the measured ones or more."}, "notes": ["A carrier's mass is the harmonic mean over directions.", "The distance to the next band is the least at one k-point, among the states within 0.1 eV of the edge.", "Spin–orbit coupling on its heavy atoms can change the masses markedly.", "Coordinates of k are in the reciprocal axes of the conventional cell.", "The remaining notes are on the crystal's structure and ground state.", "Without spin–orbit coupling, the gap in r²SCAN+rVV10 of a halide of Tl or Pb is typically about 10% too narrow.", "With spin–orbit coupling a gap in r²SCAN+rVV10 is usually too narrow, so it needn't be nearer the real one than the gap without."], "structure": {"cell": {"a": 9.736, "c": 19.26}, "sites": [["Tl", "18f", 0.0141, 0.401, 0.9226], ["Pb", "3a", 0, 0, 0], ["Br", "6c", 0, 0, 0.3332], ["Br", "18f", 0.0042, 0.2565, 0.0884]], "relaxed_in": "r²SCAN+rVV10", "starting_structure": "a calculated one from the Alexandria database"}, "values": {"electron_mass_mₑ": 0.89, "electron_masses_by_direction_mₑ": {"in the ab plane": 1.0, "along c": 0.72}, "electron_density_of_states_mass_mₑ": 2.7, "effective_density_of_conduction_states_at_300_K_per_cm3": 1.1e+20, "conduction_bottom_at": "near k = (0.6, −0.34, 0.78)", "distance_to_the_next_conduction_band_eV": 0.0, "hole_mass_mₑ": 1.5, "hole_masses_by_direction_mₑ": {"in the ab plane": 1.4, "along c": 1.8}, "hole_density_of_states_mass_mₑ": 4.9, "effective_density_of_valence_states_at_300_K_per_cm3": 2.8e+20, "valence_top_at": "near k = (0.42, 0.16, 0.1)", "distance_to_the_next_valence_band_eV": 0.1}, "ground_state": {"method": "r²SCAN+rVV10", "program": "dft", "energy_above_hull_meV_per_atom": 36, "magnetic_order": "none"}, "run_times": {"this_property": ["r²SCAN+rVV10 single point with band energies, 5 runs (15 atoms, 3×3×3 k-mesh): from 8 s (bands at 23 k-points) to 43 s (bands at 320 k-points) on 16 vCPUs (Intel Xeon), summing to 2.2 min.", "r²SCAN+rVV10 single point with band energies (15 atoms, 3×3×3 k-mesh, bands at 2 k-points): 14 s on 4 vCPUs (Intel Xeon).", "BoltzTraP2, band interpolation and Boltzmann transport (15 atoms, 7 bands, 426 irreducible k-points): 4 s on 4 vCPUs (Intel Xeon).", "Together these used 36 vCPU-minutes."]}}